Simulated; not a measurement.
{"formula": "FeSi2", "space_group": "Cmce", "property": "sound speeds, the Debye temperature, and rough estimates of the thermal conductivity", "method": {"name": "Christoffel's equation for sound, starting from the crystal as relaxed in vdW-DF-cx", "program": "VASP 6.6.1", "run_in": "vdW-DF-cx", "by_quantity": ["Debye temperature, longitudinal speed of sound, transverse speed of sound: vdW-DF-cx, from the elastic constants"], "in_general": "The elastic constants, from strained cells in the ground state's own method, give the speeds and the Debye temperature. Cahill's model gives the conductivity of a glass, and Slack's formula a rough one for the crystal, with no scattering calculated and the anharmonicity guessed from Poisson's ratio. In our test on 51 measured crystals, with r²SCAN's elastic constants, Slack's was typically off by a factor of 2.6, either way. The ground state's own program gives the stresses. Our own scripts fit the elastic constants to them, and apply the published formulas."}, "values": {"longitudinal_sound_speed_of_a_polycrystal_in_km/s": 8.53, "shear_sound_speed_of_a_polycrystal_in_km/s": 5.14, "Debye_mean_of_the_sound_speeds_in_km/s": 5.68, "highest_sound_speed_in_any_direction_in_km/s": 8.85, "lowest_sound_speed_in_any_direction_in_km/s": 4.95, "acoustic_impedance_of_a_polycrystal_in_MRayl": 43.0, "Debye_temperature_from_the_elastic_constants_in_K": 733, "least_lattice_thermal_conductivity_at_300_K_by_Cahill's_model_in_W/(m_K)": 1.44, "lattice_thermal_conductivity_at_300_K_by_Slack's_formula_in_W/(m_K)": 24.5}, "structure": {"cell": {"a": 9.821, "b": 7.729, "c": 7.771}, "sites": [["Fe", "8d", 0.2162, 0, 0], ["Fe", "8f", 0, 0.1923, 0.1873], ["Si", "16g", 0.1265, 0.0447, 0.7269], ["Si", "16g", 0.1283, 0.2263, 0.45]], "relaxed_in": "vdW-DF-cx", "starting_structure": "a measured one from the Crystallography Open Database"}, "notes_on_the_results": {"notes": ["Sound, from the elastic constants by VASP's vdW-DF-cx: in a polycrystal 8.53 km/s lengthwise and 5.14 in shear, from a bulk modulus of 189 GPa, a shear modulus of 133 GPa and a density of 5.05 g/cm³. Its acoustic impedance is 43.0 MRayl.", "The three waves' speeds in km/s are 8.28, 5.05 and 4.95 along a; 8.79, 5.28 and 5.05 along b; 8.73, 5.28 and 4.95 along c. Over all directions they range from 4.95 to 8.85.", "Debye temperature: 733 K, from a mean speed of 5.68 km/s, which is over the single crystal's directions and weights the slowest waves most.", "Cahill's model gives 1.44 W/(m K) at 300 K for the conductivity that its lattice would have as a glass, which is roughly the least that it could have.", "Slack's formula gives 25 W/(m K) at 300 K, for 24 atoms in the primitive cell and a Grüneisen parameter of 1.34, which is only guessed from Poisson's ratio, 0.21. No scattering of phonons was calculated."]}, "run_times": {"this_calculation": ["The learned potential PET-OMat, finite-difference Hessian to precondition DFT's relaxation, 6 runs (24 atoms): 14 to 15 s each on 4 vCPUs (AMD EPYC), summing to 88 s.", "VASP, vdW-DF-cx relaxation in a fixed cell for the elastic constants, 6 runs (24 atoms, 192 k-points): from 9.6 min (3 steps) to 31 min (8 steps) on 32 vCPUs (AMD EPYC), summing to 97 min.", "Together these used 52 vCPU-hours."]}}